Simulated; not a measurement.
{"formula": "Tl3I2Cl", "space_group": "C2/c", "property": "relaxed structure and formation energy", "method": {"name": "r²SCAN+rVV10", "program": "our DFT code"}, "notes": ["A learned potential took the relaxation's first steps, and DFT finished it. No distortion of lower symmetry was looked for, except any that an order of spins or orbitals brings, so the crystal may be unstable against one.", "The values with spin–orbit coupling rest on a further run, with no atom moved. All the others leave it out. In our tests on six compounds, our DFT code and VASP differed by 0.01 eV per atom on average in the coupling's effect on the formation energy.", "The hull is built from a list of measured and predicted phases of these elements, in the same method. Most of those were relaxed by a learned potential and then loosely by DFT, which in a few left the potential's cell as it was.", "Without spin–orbit coupling, which lowers free atoms of Tl, Pb, Bi and Po, the cohesive energy is too high.", "A label such as Tl1 counts that element's sites, in the structure's order.", "The formation energy is relative to hcp Tl, solid I₂ and Cl₂ molecules.", "Our list of phases has no other structure of this formula, so none was compared.", "Without spin–orbit coupling, the gap in r²SCAN+rVV10 of a halide of Tl or Pb is typically about 10% too narrow.", "With spin–orbit coupling a gap in r²SCAN+rVV10 is usually too narrow, so it needn't be nearer the real one than the gap without."], "values": {"formation_energy_eV_per_atom": -0.848, "energy_above_hull_meV_per_atom": 40, "cohesive_energy_eV_per_atom": 2.73, "band_gap_eV": 2.33, "gap_is_direct": true, "least_direct_gap_eV": 2.33, "density_g_per_cm3": 6.52, "volume_Å3_per_atom": 38.31, "magnetic_order": "none", "formation_energy_with_spin_orbit_eV_per_atom": -0.764, "band_gap_with_spin_orbit_eV": 2.03, "least_direct_gap_with_spin_orbit_eV": 2.03, "dimensions_of_bonding": 3, "is_polar": false, "nearest_neighbours_Å": {"Tl–Cl": 3.06, "Tl–I": 3.43}, "neighbours": {"Tl1": "1 Cl at 3.06 Å and 4 I at 3.47 Å [TlClI₄ square pyramid]", "Tl2": "2 Cl at 3.18 Å and 4 I (1 at 3.43, 1 at 3.44 and 2 at 3.47 Å) [TlCl₂I₄ octahedron, angles 83 to 105°]", "I": "6 Tl (1 at 3.43, 1 at 3.44 and 4 at 3.47 Å)", "Cl": "5 Tl (1 at 3.06 and 4 at 3.18 Å)"}, "lowest_mixture_of_other_formulas": [{"formula": "TlI", "space_group": "Cmcm", "share_of_atoms": 0.667, "formation_energy_eV_per_atom": -0.724, "structure_is_from": "the Materials Project"}, {"formula": "TlCl", "space_group": "Pm-3m", "share_of_atoms": 0.333, "formation_energy_eV_per_atom": -1.214, "structure_is_from": "the Materials Project"}], "energy_above_that_mixture_meV_per_atom": 40}, "structure": {"cell": {"a": 14.829, "b": 6.805, "c": 9.627, "beta": 108.85}, "sites": [["Tl", "4e", 0, -0.0233, 0.25], ["Tl", "8f", 0.1441, 0.495, 0.5725], ["I", "8f", 0.1779, 0.0058, 0.0887], ["Cl", "4e", 0, 0.4269, 0.25]], "relaxed_in": "r²SCAN+rVV10", "before_relaxation": {"source": "a calculated one from the Alexandria database", "space_group": "C2/c", "cell": {"a": 15.409, "b": 7.013, "c": 9.71, "beta": 108.4}, "sites": [["Tl", "4e", 0, 0.0239, 0.25], ["Tl", "8f", 0.1499, 0.4998, 0.575], ["I", "8f", 0.1737, 0.0009, 0.0867], ["Cl", "4e", 0, 0.4678, 0.25]]}}, "notes_on_the_results": {"notes": ["Through its 4 I and 1 Cl, Tl1 shares edges with 8 Tl, and corners with 8 Tl (Tl–I–Tl 81 to 178°). Through its 4 I and 2 Cl, Tl2 shares edges with 10 Tl, and corners with 8 Tl (Tl–I/Cl–Tl 81 to 178°).", "No moments survive from a start with parallel spins.", "The band gap is direct, at the zone-boundary point k = (0.5, 0.5, 0). Here k is in the reciprocal axes of the conventional cell."], "on_the_method": {"known_error": "On compounds with a large volume per atom in our tests, it missed measured formation enthalpies by 0.06 eV per atom and volumes by 1.7% on average. Its competing phases and elements may have used any of our builds. Put on one zero, their energies agreed within 0.13 meV per atom in nine of ten, but about one magnetic run in fifty ended in another state."}}, "run_times": {"relaxation_and_ground_state": ["The learned potential PET-MAD, first guess at the structure, which DFT may not use (12 atoms): 12 s on 4 vCPUs (AMD EPYC).", "Our DFT code, r²SCAN+rVV10 single point (12 atoms, 30 k-points, spin-polarised): 15 s on 16 vCPUs (Intel Xeon).", "Our DFT code, r²SCAN+rVV10 single point (12 atoms, 15 k-points): 19 s on 4 vCPUs (Intel Xeon).", "Our DFT code, r²SCAN+rVV10 relaxation, 2 runs (12 atoms): 17 s (96 k-points, 2 steps) and 28 s (30 k-points, 9 steps) on 16 vCPUs (Intel Xeon).", "Our DFT code, r²SCAN+rVV10 single point with band energies, 2 runs (12 atoms, 30 k-points): 12 s (bands at 24 k-points) and 26 s (bands at 59 k-points) on 16 vCPUs (Intel Xeon).", "Our DFT code, r²SCAN+rVV10+SOC single point with band energies, 2 runs (12 atoms, 15 k-points): 16 s (bands at 11 k-points) and 21 s (with a search for the band edges over many further k-points) on 16 vCPUs (Intel Xeon).", "Together these used 38 vCPU-minutes."]}}